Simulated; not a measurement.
{"formula": "Ga7Se10", "space_group": "R32", "property": "point defect", "of": {"defect": "Se vacancy", "site": ["Se", "9d", 0.5861, 0, 0]}, "method": {"name": "DD-RSH-CAM supercell at one k-point, with the atoms held where r²SCAN+rVV10 left them after a search in PBEsol, and corrected for its size", "program": "VASP 6.6.1, with our DFT code for the band gap and the permittivities, and pydefect 0.10.1 for the correction", "known_error": "Seven anion vacancies' levels were 0.2 eV from measured ones on average."}, "notes": ["The remaining notes are on the crystal's structure and ground state.", "The gap in r²SCAN+rVV10 is typically 20 to 30% too narrow, by our tests."], "caution": "Some of these results are doubtful; see the notes after them.", "values": {"host_band_gap_eV": 3.0, "stable_charges": null, "transition_levels": [{"charges": "+2/0", "above_valence_band_eV": null, "below_conduction_band_eV": null}, {"charges": "0/-1", "above_valence_band_eV": 1.9, "below_conduction_band_eV": 1.1}, {"charges": "-1/-2", "above_valence_band_eV": 2.23, "below_conduction_band_eV": 0.77}]}, "structure": {"cell": {"a": 13.298, "c": 16.694}, "sites": [["Ga", "6c", 0, 0, 0.0733], ["Ga", "18f", 0.0047, 0.4179, 0.7494], ["Ga", "18f", 0.0794, 0.1938, 0.2713], ["Se", "6c", 0, 0, 0.3306], ["Se", "9d", 0.5861, 0, 0], ["Se", "9e", 0.1749, 0, 0.5], ["Se", "18f", 0.0311, 0.465, 0.393], ["Se", "18f", 0.0557, 0.8648, 0.1311]], "relaxed_in": "r²SCAN+rVV10", "starting_structure": "a guess, made by putting other elements into another crystal's structure, and relaxing or resizing it with learned potentials"}, "ground_state": {"method": "r²SCAN+rVV10", "program": "our DFT code", "energy_above_hull_meV_per_atom": 3, "magnetic_order": "none"}, "notes_on_the_results": {"notes": ["Charges from +2 to −2 were calculated, in a supercell of 68 atoms whose images lie 13.3 Å apart. There, at one mean-value k-point, away from Γ, VASP relaxed 19 defect structures with PBEsol, and then, with r²SCAN+rVV10, the best at each charge that the defect held. A relaxation stops, often at its first step in the second functional, once it is predicted to gain under 4 meV more in the first or 8 meV in the second, and that gain is counted. One that runs out of steps may have up to 50 meV left. The size correction (after Kumagai and Oba) uses a static permittivity of 9.0 to 11.2 by axis. Of three sites it is on the one that is lowest at a charge of 0, by 0.06 and 0.51 eV in PBEsol. Its other charges were started only there, and on another site its levels may differ. Of the five sites that Se has, only three were calculated.", "VASP then ran DD-RSH-CAM on five of the defect's structures and on the perfect cell, with the atoms held. Those are the states that were stable in r²SCAN or might become so, and the hybrid hasn't tested any other charge. The valence-band top is the perfect cell's highest level, moved by r²SCAN's step from its k-point to the true top, and the gap of 3.0 eV is DD-RSH-CAM's by our DFT code. DD-RSH-CAM's share of exact exchange falls from 100% at short range to 15% at long range, which is the inverse of the crystal's electronic permittivity, and is half way between at 0.4 Å.", "The study in r²SCAN has these doubts. At a charge of +2, but for the move of the valence-band top to HSE06's, holes are bound hardly more deeply than in the perfect crystal, if at all, and may lie on the host. So that charge isn't counted. Whether a charge more positive than 0 is stable isn't known, since that turns on an energy that this method can't give. The hybrid ran only on its structures, so a level beside a charge of +2 isn't settled here either.", "As the Fermi level rises through the gap, the defect's charge seems to go from +2 to 0, then −1, then −2. (+2/0) isn't settled, and came out 0.76 eV above the valence-band top and 2.24 eV below the conduction-band bottom. It takes more than one electron at once (negative U), and there the charge +1 lies 1.13 eV higher. (0/−1) lies 1.90 eV above the valence-band top and 1.10 eV below the conduction-band bottom. (−1/−2) lies 2.23 eV above the valence-band top and 0.77 eV below the conduction-band bottom.", "Counting from the valence-band top, the study from r²SCAN+rVV10's energies, in HSE06's gap of 2.6 eV, has (+2/0) at 0.40 eV; (0/−1) at 1.45 eV; (−1/−2) at 1.84 eV. That puts (+2/0) 2.16 eV, (0/−1) 1.11 eV and (−1/−2) 0.71 eV below HSE06's conduction-band bottom. Not all of that study's levels are settled.", "At a charge of 0, its 2 nearest Ga (at first 2.36 Å away) move about 0.35 Å inwards. At a charge of −1, with one unpaired electron and 52% of the atoms' spin on two Ga, its 2 nearest Ga (at first 2.36 Å away) move about 0.45 Å inwards. At a charge of −2, its 2 nearest Ga (at first 2.36 Å away) move about 0.55 Å inwards. At a charge of +2, its 2 nearest Ga (at first 2.36 Å away) move about 0.9 Å outwards.", "At a charge of +2 at least one starting structure didn't settle, or rearranged the whole cell, and is left out."]}, "run_times": {"this_property": ["Our DFT code, r²SCAN DFPT permittivity and Born charges with their ground state (34 atoms, 3×3×3 k-mesh, further k-points of its own for the field's response): 2.0 min on 16 vCPUs (AMD EPYC).", "Our DFT code, RPA@r²SCAN dielectric matrix at one q-point with its ground state (34 atoms, 1 k-point, 3,555 empty bands, 100 eV screening cutoff): 3.8 min on 16 vCPUs (AMD EPYC).", "Our DFT code, DD-RSH-CAM single point (34 atoms, 2×2×2 k-mesh): 2.9 min on 32 vCPUs (Intel Xeon).", "Our DFT code, DD-RSH-CAM's screened stand-in single point with band energies (34 atoms, 2×2×2 k-mesh, bands at 3 k-points): 5.4 min on 32 vCPUs (AMD EPYC).", "Our DFT code, r²SCAN single point (34 atoms, 3×3×3 k-mesh): 56 s on 4 vCPUs (AMD EPYC).", "Our DFT code, r²SCAN single point (34 atoms, 54 k-points): 32 s on 16 vCPUs (AMD EPYC).", "Our DFT code, r²SCAN single point with band energies, 2 runs (34 atoms, 3×3×3 k-mesh): 30 s (bands at 11 k-points) and 41 s (bands at 25 k-points) on 16 vCPUs (AMD EPYC).", "Our DFT code, HSE06 single point with band energies (34 atoms, 2×2×2 k-mesh, bands at 3 k-points): 4.3 min on 32 vCPUs (AMD EPYC).", "Our DFT code, r²SCAN single point with band energies (34 atoms, 3×3×3 k-mesh, bands at 4 k-points): 23 s on 16 vCPUs (AMD EPYC).", "Our DFT code, r²SCAN DFPT Γ-point phonons, permittivity and Born charges with their ground state (34 atoms, 3×3×3 k-mesh, further k-points of its own for the field's response): 6.1 min on 16 vCPUs (AMD EPYC).", "pydefect, finite-size charge corrections, 22 runs: 2 to 3 s each on 4 vCPUs (AMD EPYC), summing to 50 s.", "Its runs, timed or not, include those on the perfect crystal, and the semilocal search for the defect's structures."]}}